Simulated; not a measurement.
{"formula": "WS1.727Te0.273", "space_group": "R3m", "property": "random alloy", "of": {"alloy": "W(S1-xTex)2", "x": 0.136}, "method": {"name": "r²SCAN+rVV10 on a special quasirandom cell of 99 atoms, at 0 K and without the entropy of mixing; the gap is HSE06's without spin–orbit coupling, self-consistent on one k-point, plus what a dense mesh adds in the end members, and with degenerate band edges averaged", "program": "The DFT code, and icet 4.0 for the arrangement", "known_error": "In our tests on 150 semiconductors to which it gave 1 to 4 eV, HSE06 missed the measured gap by 0.3 eV on average, and was up to about 1 eV too narrow in ionic ones; in 15 alloys, mostly of tetrahedral semiconductors, its bowing was 0.2 eV off on average."}, "notes": ["A point with no name holds a band edge of an end member, and in the alloy may lie on a valley's slope.", "The gap with spin–orbit coupling is HSE06's, less the 0.13 eV that the coupling takes from the end members' gaps in r²SCAN+rVV10, in proportion.", "The distances are means over each shared site's 3 nearest atoms.", "Te is spread evenly over 2 kinds of site, though real atoms may prefer one.", "The formation energy is relative to bcc W, orthorhombic S₈ and trigonal Te.", "Coordinates of k are in the reciprocal axes of the conventional cell."], "structure": {"cell": {"a": 3.213, "c": 19.708}, "sites": [["W", "3a", 0, 0, 0], [{"S": 0.864, "Te": 0.136}, "3a", 0, 0, 0.2526], [{"S": 0.864, "Te": 0.136}, "3a", 0, 0, 0.4148]], "relaxed_in": "r²SCAN+rVV10", "starting_structure": "one between the relaxed WS2 and WTe2, both begun in the structure of WS2, which is a measured one from the Crystallography Open Database"}, "values": {"band_gap_eV": 1.63, "band_gap_with_spin_orbit_eV": 1.5, "gap_type": "indirect", "valence_top_at": "zone-boundary point k = (0, 0, 1.5)", "conduction_bottom_at": "near k = (0.17, 0.17, 0)", "least_direct_gap_eV": 2.11, "gaps_to_the_conduction_edge_at_other_points_eV": {"near k = (0.33, 0.33, 0)": 1.66, "near k = (0.33, 0.33, 0.5)": 1.69}, "bowing_at_this_x_eV": -0.43, "end_members_gaps_in_this_structure_eV": {"WS2": 1.6, "WTe2": 1.41}, "mixing_energy_meV_per_atom": 17.5, "interaction_parameter_eV_per_shared_site": 0.223, "formation_energy_eV_per_atom": -0.784, "density_g_per_cm3": 7.75, "volume_Å3_per_atom": 19.57, "volume_above_vegards_law_percent": 2.7, "mean_nearest_neighbour_distances_Å": {"W–S": 2.41, "W–Te": 2.71}}, "ground_state": {"method": "r²SCAN+rVV10", "program": "dft", "energy_above_hull_meV_per_atom": 23}, "notes_on_the_results": {"notes": ["Among measured and predicted phases the hull is of WS2 (P6_3/mmc) and WTe2 (Pmn2_1), and lies 6 meV per atom below the end members in this structure, from which the mixing energy is taken.", "The structure is the supercell's average, in WS2's symmetry, and the atoms lie up to 0.41 Å from its sites. A learned potential took the relaxation's first steps, and DFT finished it."]}, "run_times": {"this_property": ["r²SCAN+rVV10 single point, 2 runs (3 atoms): 2 s (108 k-points) and 14 s (196 k-points, spin-polarised) on 4 vCPUs (AMD EPYC).", "r²SCAN+rVV10 relaxation, 2 runs (3 atoms): 5 s (722 k-points, 4 steps) and 8 s (196 k-points, 7 steps) on 4 vCPUs.", "r²SCAN+rVV10 single point with band energies, 2 runs (3 atoms, 196 k-points): 3 s (bands at 37 k-points) and 4 s (bands at 151 k-points) on 4 vCPUs (AMD EPYC).", "r²SCAN+rVV10+SOC single point with band energies, 2 runs (3 atoms, 108 k-points): 3 s (bands at 11 k-points) and 3 s (with a search for the band edges over many further k-points) on 4 vCPUs (AMD EPYC).", "The learned potential PET-MAD, first guess at the structure, which DFT may not use (3 atoms): 17 s on 4 vCPUs (AMD EPYC).", "r²SCAN+rVV10 single point, 3 runs (3 atoms): from 9 s (121 k-points, spin-polarised) to 15 s (264 k-points) on 4 vCPUs (Intel Xeon), summing to 34 s.", "r²SCAN+rVV10 relaxation, 2 runs (3 atoms): 17 s (578 k-points, 5 steps) and 19 s (121 k-points, 7 steps) on 4 vCPUs (Intel Xeon).", "r²SCAN+rVV10 relaxation (99 atoms, 2×2×2 k-mesh, 6 steps): 2.4 min on 16 vCPUs (Intel Xeon).", "r²SCAN+rVV10 single point with band energies, 4 runs (3 atoms): from 7 s (33 k-points, bands at 4 k-points) to 9 s (196 k-points, bands at 95 k-points) on 4 vCPUs (Intel Xeon), summing to 32 s.", "r²SCAN+rVV10 single point with band energies (99 atoms, 1 k-point, bands at 10 k-points): 1.7 min on 16 vCPUs (Intel Xeon).", "The learned potential PET-MAD, relaxations of the shaken end members, with the choice of their supercell (99 atoms): 44 s on 4 vCPUs (AMD EPYC).", "HSE06 single point with band energies, 4 runs (3 atoms, bands at 4 k-points): from 10 s (33 k-points) to 22 s (256 k-points) on 16 vCPUs (Intel Xeon), summing to 70 s.", "icet and the learned potential PET-MAD, search for a special quasirandom structure, and its relaxation to start DFT from (99 atoms): 91 s on 4 vCPUs (AMD EPYC).", "r²SCAN+rVV10+SOC single point with band energies, 2 runs (3 atoms, 33 k-points, bands at 4 k-points): 8 to 15 s each on 4 vCPUs (Intel Xeon).", "HSE06 single point with unfolded bands (99 atoms, 1 k-point, bands at 4 k-points): 50 min on 16 vCPUs (Intel Xeon).", "Together these used 15 vCPU-hours.", "Of these, the runs added for a random alloy's supercell (methods run: r²SCAN+rVV10, a learned potential, HSE06, r²SCAN+rVV10+SOC) used 15 vCPU-hours.", "A calculation may also rest on runs that weren't added for it.", "Its runs, timed or not, include those on its pure end members."]}}